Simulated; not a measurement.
{"formula": "NaCuCrCl6", "space_group": "C2", "property": "magnetic ground state among collinear orders", "method": {"name": "r²SCAN+U (U = 1 eV on Cr)", "program": "dft", "known_error": "On oxides and halides with a U in our tests, it told rightly whether a magnet has a net moment or is an antiferromagnet in 158 of 184, missed measured ordered moments by 0.3 μB on average, and gave an order to 10 of 11 that really have none. Its competing phases and elements may have used any of our builds. Put on one zero, their energies agreed within 0.13 meV per atom in nine of ten, but about one magnetic run in fifty ended in another state."}, "notes": ["The moments are spins alone, and a site's is that within a sphere whose radius is about 0.4 of its atom's shortest bond.", "A label such as Cl1 counts that element's sites, in the structure's order.", "r²SCAN binds monovalent Cu in halides too weakly against divalent Cu and the metal, by 0.3 to 0.5 eV for each Cu atom in our tests against measurement. So it makes the real CuCl, CuBr and CuI unstable, and halides with less Cu too stable."], "caution": "Some of these results are doubtful; see the notes after them.", "structure": {"cell": {"a": 6.381, "b": 10.404, "c": 6.137, "beta": 93.07}, "sites": [["Na", "2a", 0, 0, 0], ["Cu", "2b", 0, 0.6702, 0.5], ["Cr", "2b", 0, 0.3331, 0.5], ["Cl", "4c", 0.1315, 0.5054, 0.7236], ["Cl", "4c", 0.1622, 0.1869, 0.7373], ["Cl", "4c", 0.1892, 0.8253, 0.7002]], "relaxed_in": "r²SCAN+U (U = 1 eV on Cr)", "starting_structure": "a calculated one from the Alexandria database"}, "values": {"magnetic_order": "antiferromagnetic", "kind_of_order_is_decided_in_this_method": true, "net_moment_μB_per_formula_unit": 0.0, "site_moments_μB": {"Cu": [0.6, -0.6], "Cr": [2.71, -2.71], "Cl1": [0.06, -0.06], "Cl3": [0.09, -0.09]}, "list_of_orders": [{"order": "the ground state's order (spins opposed in none of the Cr–Cu pairs at 3.50 Å, all at 3.62 Å, all of the Cu–Cu pairs at 6.10 Å and none at 6.14 Å)", "energy_meV_per_magnetic_atom": -12.8}, {"order": "spins opposed in none of the Cr–Cu pairs at 3.50 Å, all at 3.62 Å, all of the Cu–Cu pairs at 6.10 Å and all at 6.14 Å", "energy_meV_per_magnetic_atom": -12.4}, {"order": "Cr opposed to Cu (spins opposed in all of the Cr–Cu pairs at 3.50 Å, all at 3.62 Å, none of the Cu–Cu pairs at 6.10 Å and none at 6.14 Å)", "energy_meV_per_magnetic_atom": -11.1}, {"order": "parallel spins", "energy_meV_per_magnetic_atom": 0}]}, "ground_state": {"method": "r²SCAN+U", "program": "dft", "energy_above_hull_meV_per_atom": 28}, "notes_on_the_results": {"notes": ["By their coarse meshes of k-points, the list's energies can be several meV off.", "The crystal's relaxation began in space group P312 with 9 atoms in the primitive cell, and didn't keep that symmetry.", "Spins are parallel out to 3.51 Å, and opposed in all of the Cr–Cu pairs at 3.61 Å. The spins form alternating (100) layers, 3.2 Å apart.", "This is the lowest state found from 15 collinear starts. The list's distances and energies, per Cu or Cr atom, are from rougher runs with fewer k-points, on the structure relaxed from parallel spins. With the two compared states relaxed and with the full k-points, this state lies 13.3 meV per Cu or Cr atom below parallel spins. The list leaves out further states, from −11.1 up.", "A run that starts from free atoms' orbitals, with high parallel spins, ends instead in a metal. That lies 3 meV per atom above the lowest state that a search of the orbitals finds, with both on a starting guess that a learned potential had relaxed and DFT hadn't.", "The crystal has moments on Cu, which has no U, and in our tests on such compounds the gap in r²SCAN+U was typically a third of HSE06's."]}}